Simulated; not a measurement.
{"series": "Ions by the loss of OH from AlHₙ(OH), in the gas", "what_changes": "the number of H ligands, n", "about": "These values are gathered from the members' own records, and the series may have further members that aren't given here. A pair of members is compared in the methods that have both. The methods disagree on it if two put it in opposite orders, each by more than any stated margin, and it's otherwise too close to tell if one is within that margin. Signs are counted likewise. A percentage is null where the mean size is within the margin. Agreement between methods doesn't show that they're right.", "quantities": [{"quantity": "the threshold at 0 K of dissociative attachment, with the electron on what is lost, in eV", "methods_and_checks": ["A threshold is the least energy that an electron has to bring for the parts at rest, with no barrier or resonance calculated, and a negative one means that the step gives out energy. Single points in PySCF, in a triple-zeta basis with diffuse functions (quadruple zeta for CCSD(T)), on ωB97X-D3(BJ) structures, with a shared spin–orbit shift and, unless the value is vertical, zero-point energy. A member may never have been made. Each ion has the lowest form that any start reached. Other isomers weren't searched for, and may lie lower. Thresholds of attachment aren't checked against measurements."], "members": [{"member": "e⁻ + Al(OH) → Al + OH⁻", "ωB97M-V": 3.97, "PBE0-D3(BJ)": 3.82, "r²SCAN-D4": 3.84, "B2GP-PLYP-D3(BJ)": 3.84, "CCSD(T)": 3.84}, {"member": "e⁻ + AlH(OH) → AlH + OH⁻", "ωB97M-V": 2.16, "PBE0-D3(BJ)": 2.45, "r²SCAN-D4": 2.64, "B2GP-PLYP-D3(BJ)": 2.33, "CCSD(T)": 2.24}, {"member": "e⁻ + AlH2(OH) → AlH2 + OH⁻", "ωB97M-V": 3.88, "PBE0-D3(BJ)": 3.72, "r²SCAN-D4": 3.73, "B2GP-PLYP-D3(BJ)": 3.79, "CCSD(T)": 3.8}], "agreement": {"margin": 0.05, "all methods": {"on_each_member's_sign": {"agree": 3, "disagree": 0}, "on_each_pair's_order": {"agree": 2, "disagree": 0, "too_close_to_tell": 1}}, "PBE0-D3(BJ) against ωB97M-V": {"on_each_member's_sign": {"agree": 3, "disagree": 0}, "on_each_pair's_order": {"agree": 3, "disagree": 0}, "mean_difference": -0.00667, "mean_absolute_difference_as_percent_of_the_mean_size": 6.0, "mean_absolute_difference_in_changes_between_members_as_percent_of_their_mean_size": 24.9}, "r²SCAN-D4 against ωB97M-V": {"on_each_member's_sign": {"agree": 3, "disagree": 0}, "on_each_pair's_order": {"agree": 3, "disagree": 0}, "mean_difference": 0.0667, "mean_absolute_difference_as_percent_of_the_mean_size": 7.6, "mean_absolute_difference_in_changes_between_members_as_percent_of_their_mean_size": 34.8}, "B2GP-PLYP-D3(BJ) against ωB97M-V": {"on_each_member's_sign": {"agree": 3, "disagree": 0}, "on_each_pair's_order": {"agree": 2, "disagree": 0, "too_close_to_tell": 1}, "mean_difference": -0.0167, "mean_absolute_difference_as_percent_of_the_mean_size": 3.9, "mean_absolute_difference_in_changes_between_members_as_percent_of_their_mean_size": 16.6}, "CCSD(T) against ωB97M-V": {"on_each_member's_sign": {"agree": 3, "disagree": 0}, "on_each_pair's_order": {"agree": 2, "disagree": 0, "too_close_to_tell": 1}, "mean_difference": -0.0433, "mean_absolute_difference_as_percent_of_the_mean_size": 2.9, "mean_absolute_difference_in_changes_between_members_as_percent_of_their_mean_size": 11.6}}}, {"quantity": "the threshold at 0 K of dissociative ionisation, in eV", "methods_and_checks": ["A threshold is the least energy that an electron has to bring for the parts at rest, with no barrier or resonance calculated, and a negative one means that the step gives out energy. Single points in PySCF, in a triple-zeta basis with diffuse functions (quadruple zeta for CCSD(T)), on ωB97X-D3(BJ) structures, with a shared spin–orbit shift and, unless the value is vertical, zero-point energy. A member may never have been made. Each ion has the lowest form that any start reached. Other isomers weren't searched for, and may lie lower. The check that follows covers only the members that are marked as within it. On 16 measured thresholds of dissociative ionisation (of halomethanes, three hydrides and three carbonyls), ωB97M-V is off by a mean of 0.25 eV (2.1%), which passes the limit of 3% that was set beforehand, as do its trends."], "members": [{"member": "e⁻ + Al(OH) → Al⁺ + OH + 2 e⁻", "ωB97M-V": 11.34, "PBE0-D3(BJ)": 11.48, "r²SCAN-D4": 11.61, "B2GP-PLYP-D3(BJ)": 11.46, "CCSD(T)": 11.59}, {"member": "e⁻ + AlH(OH) → AlH⁺ + OH + 2 e⁻", "ωB97M-V": 12.07, "PBE0-D3(BJ)": 12.16, "r²SCAN-D4": 12.27, "B2GP-PLYP-D3(BJ)": 12.17, "CCSD(T)": 12.3}, {"member": "e⁻ + AlH2(OH) → AlH2⁺ + OH + 2 e⁻", "ωB97M-V": 12.55, "PBE0-D3(BJ)": 12.51, "r²SCAN-D4": 12.62, "B2GP-PLYP-D3(BJ)": 12.58, "CCSD(T)": 12.68}], "agreement": {"margin": 0.05, "all methods": {"on_each_member's_sign": {"agree": 3, "disagree": 0}, "on_each_pair's_order": {"agree": 3, "disagree": 0}}, "PBE0-D3(BJ) against ωB97M-V": {"on_each_member's_sign": {"agree": 3, "disagree": 0}, "on_each_pair's_order": {"agree": 3, "disagree": 0}, "mean_difference": 0.0633, "mean_absolute_difference_as_percent_of_the_mean_size": 0.8, "mean_absolute_difference_in_changes_between_members_as_percent_of_their_mean_size": 14.9}, "r²SCAN-D4 against ωB97M-V": {"on_each_member's_sign": {"agree": 3, "disagree": 0}, "on_each_pair's_order": {"agree": 3, "disagree": 0}, "mean_difference": 0.18, "mean_absolute_difference_as_percent_of_the_mean_size": 1.5, "mean_absolute_difference_in_changes_between_members_as_percent_of_their_mean_size": 16.5}, "B2GP-PLYP-D3(BJ) against ωB97M-V": {"on_each_member's_sign": {"agree": 3, "disagree": 0}, "on_each_pair's_order": {"agree": 3, "disagree": 0}, "mean_difference": 0.0833, "mean_absolute_difference_as_percent_of_the_mean_size": 0.7, "mean_absolute_difference_in_changes_between_members_as_percent_of_their_mean_size": 7.4}, "CCSD(T) against ωB97M-V": {"on_each_member's_sign": {"agree": 3, "disagree": 0}, "on_each_pair's_order": {"agree": 3, "disagree": 0}, "mean_difference": 0.203, "mean_absolute_difference_as_percent_of_the_mean_size": 1.7, "mean_absolute_difference_in_changes_between_members_as_percent_of_their_mean_size": 9.9}}}, {"quantity": "the threshold at 0 K of dissociative attachment, with the electron on what remains, in eV", "methods_and_checks": ["A threshold is the least energy that an electron has to bring for the parts at rest, with no barrier or resonance calculated, and a negative one means that the step gives out energy. Single points in PySCF, in a triple-zeta basis with diffuse functions (quadruple zeta for CCSD(T)), on ωB97X-D3(BJ) structures, with a shared spin–orbit shift and, unless the value is vertical, zero-point energy. A member may never have been made. Each ion has the lowest form that any start reached. Other isomers weren't searched for, and may lie lower. Thresholds of attachment aren't checked against measurements."], "members": [{"member": "e⁻ + Al(OH) → Al⁻ + OH", "ωB97M-V": 5.36, "PBE0-D3(BJ)": 4.89, "r²SCAN-D4": 4.87, "B2GP-PLYP-D3(BJ)": 5.28, "CCSD(T)": 5.19}, {"member": "e⁻ + AlH(OH) → AlH⁻ + OH", "ωB97M-V": 3.81, "PBE0-D3(BJ)": 3.7, "r²SCAN-D4": 3.83, "B2GP-PLYP-D3(BJ)": 3.95, "CCSD(T)": 3.81}, {"member": "e⁻ + AlH2(OH) → AlH2⁻ + OH", "ωB97M-V": 4.48, "PBE0-D3(BJ)": 4.3, "r²SCAN-D4": 4.41, "B2GP-PLYP-D3(BJ)": 4.6, "CCSD(T)": 4.47}], "agreement": {"margin": 0.05, "all methods": {"on_each_member's_sign": {"agree": 3, "disagree": 0}, "on_each_pair's_order": {"agree": 3, "disagree": 0}}, "PBE0-D3(BJ) against ωB97M-V": {"on_each_member's_sign": {"agree": 3, "disagree": 0}, "on_each_pair's_order": {"agree": 3, "disagree": 0}, "mean_difference": -0.253, "mean_absolute_difference_as_percent_of_the_mean_size": 5.6, "mean_absolute_difference_in_changes_between_members_as_percent_of_their_mean_size": 23.2}, "r²SCAN-D4 against ωB97M-V": {"on_each_member's_sign": {"agree": 3, "disagree": 0}, "on_each_pair's_order": {"agree": 3, "disagree": 0}, "mean_difference": -0.18, "mean_absolute_difference_as_percent_of_the_mean_size": 4.2, "mean_absolute_difference_in_changes_between_members_as_percent_of_their_mean_size": 32.9}, "B2GP-PLYP-D3(BJ) against ωB97M-V": {"on_each_member's_sign": {"agree": 3, "disagree": 0}, "on_each_pair's_order": {"agree": 3, "disagree": 0}, "mean_difference": 0.06, "mean_absolute_difference_as_percent_of_the_mean_size": 2.5, "mean_absolute_difference_in_changes_between_members_as_percent_of_their_mean_size": 14.2}, "CCSD(T) against ωB97M-V": {"on_each_member's_sign": {"agree": 3, "disagree": 0}, "on_each_pair's_order": {"agree": 3, "disagree": 0}, "mean_difference": -0.06, "mean_absolute_difference_as_percent_of_the_mean_size": 1.3, "mean_absolute_difference_in_changes_between_members_as_percent_of_their_mean_size": 11.0}}}]}